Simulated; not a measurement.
{"formula": "Y2O3", "space_group": "P2_1/m", "property": "elastic stiffness", "method": {"name": "r²SCAN, from the stresses under strains of about 1% with the atoms relaxed, at 0 K", "program": "dft", "known_error": "In our tests of r²SCAN on semiconductors and insulators without moments, the bulk modulus was typically 6% from the measured one (167 crystals), and the shear modulus 4%, mostly too high (57)."}, "notes": ["The constants are the independent ones, in Voigt's notation, with x along a and y in the plane of a and b.", "The first three moduli are a polycrystal's, as Hill's means of Reuss's and Voigt's bounds, and they give the sound speeds and the Debye temperature. The hydrostatic bulk modulus is a single crystal's, in the limit of zero pressure. The minimum conductivity is Cahill's estimate of what vibrations alone would carry in the same solid fully disordered, at high temperature, and isn't the crystal's.", "An elastically stable crystal can still have unstable vibrations.", "The remaining notes are on the crystal's structure and ground state.", "The gap in r²SCAN is typically 20 to 30% too narrow, by our tests."], "caution": "Some of these results are doubtful; see the notes after them.", "values": {"bulk_modulus_GPa": 151, "shear_modulus_GPa": 51.4, "young_modulus_GPa": 138, "poisson_ratio": 0.35, "elastically_stable": true, "elastic_constants_GPa": {"C11": 257, "C12": 66.3, "C13": 112, "C22": 281, "C23": 88.1, "C33": 294, "C44": 51.7, "C55": 80.1, "C66": 13.3, "C15": 5.2, "C25": -3.6, "C35": -6.2, "C46": 8.2}, "density_g_per_cm3": 5.47, "hydrostatic_bulk_modulus_GPa": 150, "bulk_modulus_bounds_GPa": [150, 152], "shear_modulus_bounds_GPa": [36.0, 66.8], "universal_anisotropy_index": 4.3, "bulk_over_shear_modulus": 2.94, "young_moduli_along_x_y_z_GPa": [209, 250, 232], "linear_compressibilities_along_x_y_z_per_TPa": [2.52, 2.42, 1.72], "longitudinal_sound_speed_km_per_s": 6.33, "transverse_sound_speed_km_per_s": 3.06, "mean_sound_speed_km_per_s": 3.44, "debye_temperature_K": 428, "minimum_lattice_thermal_conductivity_W_per_m_K": 1.2}, "measured": ["Measured on Y2O3 (bixbyite, Ia-3): Debye temperature 460 K.", "Measured on Y2O3 (cubic, Ia-3): Debye temperature 465 K (single crystal).", "Measured on Y2O3 (Ia-3): Debye temperature 451 K.", "Measured on Y2O3 (Ia-3): Poisson's ratio 0.299 (polycrystal, 293 K).", "Measured on Y2O3 (Ia-3): Poisson's ratio 0.3.", "Measured on Y2O3 (Ia-3): Poisson's ratio 0.298 (293 K).", "Measured on Y2O3 (Ia-3): Young's modulus 173 GPa (polycrystal, 293 K).", "Measured on Y2O3 (bixbyite, Ia-3): Young's modulus 175 GPa.", "Measured on Y2O3 (Ia-3): bulk modulus 149.5 GPa (single crystal, Brillouin scattering).", "Measured on Y2O3 (cubic, Ia-3): bulk modulus 150 GPa.", "Measured on Y2O3 (Ia-3): bulk modulus 148.9 GPa (polycrystal, 99.7% dense, ultrasonic).", "Measured on Y2O3 (Ia-3): density 5061 kg/m³ (single crystal, 300 K).", "Measured on Y2O3 (cubic, Ia-3): density 5.03 g/cm³ (theoretical density).", "Measured on Y2O3 (Ia-3): density 5.01 g/cm³ (theoretical density).", "Measured on Y2O3 (cubic, Ia-3): longitudinal speed of sound 6.66 km/s (polycrystal, 298 K, resonance).", "Measured on Y2O3 (Ia-3): longitudinal speed of sound 6.931 km/s (polycrystal, 99.7% dense, ultrasonic).", "Measured on Y2O3 (Ia-3): shear modulus 67 GPa.", "Measured on Y2O3 (Ia-3): shear modulus 65 GPa.", "Measured on Y2O3 (cubic, Ia-3): transverse speed of sound 3.609 km/s (polycrystal, 298 K, resonance).", "Measured on Y2O3 (Ia-3): transverse speed of sound 3.712 km/s (polycrystal, 99.7% dense, ultrasonic)."], "structure": {"cell": {"a": 9.1, "b": 3.384, "c": 9.279, "beta": 106.45}, "sites": [["Y", "2e", 0.0488, 0.25, 0.1845], ["Y", "2e", 0.1666, 0.25, 0.5859], ["Y", "2e", 0.4385, 0.25, 0.3283], ["Y", "2e", 0.6809, 0.25, 0.0134], ["O", "2e", 0.1063, 0.25, 0.9535], ["O", "2e", 0.4065, 0.25, 0.5671], ["O", "2e", 0.4634, 0.25, 0.1004], ["O", "2e", 0.7372, 0.25, 0.7796], ["O", "2e", 0.8087, 0.25, 0.2566], ["O", "2e", 0.9216, 0.25, 0.597]], "relaxed_in": "r²SCAN", "starting_structure": "a calculated one from the Materials Project"}, "ground_state": {"method": "r²SCAN", "program": "dft", "energy_above_hull_meV_per_atom": 78, "magnetic_order": "none"}, "notes_on_the_results": {"notes": ["The crystal is so anisotropic that its polycrystal's shear modulus, and what follows from that, is only a rough guide.", "The remaining notes are on the crystal's structure and ground state.", "The crystal lies 78 meV per atom above another structure of this formula, a measured one (COD 1513300) in space group Ia-3."]}, "run_times": {"this_property": ["r²SCAN relaxation in a fixed cell for the elastic constants, 9 runs (20 atoms, 80 k-points): from 8 s (3 steps) to 36 s (4 steps) on 16 vCPUs, summing to 3.6 min."]}}